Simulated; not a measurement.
{"material": "amorphous SiO₂/largely crystalline HfO₂ with an oxide layer of 50% Nd and 50% W", "family": "dipole layers between amorphous silica and largely crystalline hafnia", "design": {"dopant": "W", "codopant": "Nd", "share": 50}, "added_cations_1e14_per_cm2": {"Nd": 3.63, "W": 3.63}, "method": "Learned potentials made this structure. NEP89 quenched the two films, and PET-MAD relaxed them, and then, with every mass set to 25 u, melted the middle of the stack at 5000 K, held it at 3200 K for 4.5 ps, cooled it to 1400 K in 9 ps and then to 100 K, and relaxed it. r²SCAN in our DFT code at 500 eV (PAW, Γ point, dipole correction) then relaxed it for up to 12 steps, towards 0.12 eV/Å. Atoms tagged 0 stayed where the potentials put them, and those tagged 2 moved as one body. The undoped stacks' and crystalline oxides' values were calculated beforehand in our DFT code, with the same PAW files. A threshold shift is the vacuum step of a blank, which is the same stack with a layer of HfO₂, less this stack's. The learned potential is poor for open 4f shells, so it melted La in place of Nd, and only the DFT relaxation tells the two apart. There Nd is trivalent, with its 4f electrons held in the core, so their levels are left out of the gap.", "check_against_measurements": "This method missed its check: for six elements, differences between mean shifts were 0.32 V off, where 0.25 was allowed and predicting no change gives 0.44. That supports a large change's direction, and not its size. The other quantities are unchecked. No measured shift was compared for Nd. No measured shift was compared for W.", "limits": "There is no silicon channel, gate metal or fixed charge, and the layer was put at the interface by hand. The potentials have no explicit long-range electrostatics. PET-MAD's energies favour large dipoles more than r²SCAN's do, so it probably exaggerates differences between layers. The slab's free faces can set its gap. The melt's height is fixed by an assumed volume for each oxide, which the added thickness mostly repeats.", "note": "This is one small glass. Its step scatters from glass to glass by 0.6 to 1.2 V, depending on the layer, so only the mean of many is a prediction. A state's shares are as our DFT code divides it among the atoms, and another division would give other shares.", "caution": "Some of these results are doubtful; see the notes after them.", "zero_of_the_shifts": "The blank only adds HfO₂ to HfO₂, which should shift nothing, yet its vacuum step lies 0.26 ± 0.05 V from that of the stack with no layer, for an unknown cause. So the zero of these shifts is unsure by about that much, and those from the blank were mostly more negative than the measured ones.", "threshold_shift_of_all_cells_V": {"mean": -0.322, "standard_error": 0.081, "cells": 128, "mean_from_the_stack_with_no_layer": -0.058}, "r2SCAN": {"vacuum_step_hafnia_less_silica_eV": -1.232, "slab_gap_eV": 2.736, "highest_filled_state_shares": {"O": 0.94, "Si": 0.0, "Hf": 0.03, "Nd": 0.03, "W": 0.0}, "lowest_empty_state_shares": {"O": 0.39, "Si": 0.02, "Hf": 0.01, "Nd": 0.0, "W": 0.58}, "threshold_shift_V": -0.386, "largest_force_left_eV_per_angstrom": 0.212, "dopants": {"Nd": {"effective_coordination_number": 5.03, "oxygen_bond_angstrom": 2.36, "share_of_its_oxygens_on_Si": 0.18, "share_of_its_oxygens_on_Hf": 0.59}, "W": {"effective_coordination_number": 4.65, "oxygen_bond_angstrom": 1.843, "share_of_its_oxygens_on_Si": 0.37, "share_of_its_oxygens_on_Hf": 0.42}}, "Si_O_Si_bridges": 43, "oxygens_on_one_Si": 10, "O_O_bonds": 0}, "structure_from_the_learned_potentials": {"cell_angstrom": [10.5, 10.5, 30.0], "elements": "O O O O Si O Si O O O O O Si O O Si Si Si O Si Si O O O Si O Si O O Si O O O Si O O O O O Si Si O O Si O O O O O Si Si O O O O O O Si Si O Si O O O Si Si O O Si O O Si O O Hf Hf O O O O O O O O O Hf Hf O Hf O Hf Hf Hf Hf O O Hf O Hf O O O O O O O O Hf Hf O Hf Hf Hf O O O Hf O O O O O O Hf O Hf O O O O O O Hf Hf O O O Hf O O O O Hf Hf O O O O O O O O O O O O O Nd O O Nd W Nd W Nd O O W O W", "tags": "10110000110111101011100100001110110111110001000101110100000011100101001011211212112221121211122221221211121222221122222121121111121221211112221211111111111111111111111111", "positions_angstrom": [[4.312, 8.707, 9.676], [8.443, 6.073, 7.786], [10.136, 10.486, 14.182], [9.087, 4.851, 14.191], [9.724, 2.888, 8.268], [2.887, 0.908, 7.972], [4.263, 3.494, 6.94], [10.034, 6.24, 5.776], [0.752, 8.684, 10.125], [9.983, 8.813, 12.212], [4.219, 4.968, 6.273], [9.446, 6.672, 10.282], [3.46, 1.785, 9.215], [6.838, 3.58, 13.504], [8.905, 3.487, 11.905], [7.697, 0.242, 5.797], [2.308, 1.759, 11.954], [8.454, 5.959, 6.153], [7.898, 7.283, 18.739], [2.758, 3.973, 13.909], [6.433, 5.313, 10.848], [3.634, 6.554, 8.135], [2.22, 6.694, 5.97], [1.344, 0.452, 12.222], [1.938, 1.7, 6.886], [7.77, 4.581, 5.563], [6.352, 8.117, 6.057], [4.83, 7.526, 5.913], [7.562, 4.806, 9.8], [5.198, 9.897, 10.336], [9.26, 0.848, 11.846], [3.028, 2.708, 6.184], [8.921, 8.896, 8.973], [8.921, 5.525, 9.229], [8.655, 2.882, 7.08], [9.077, 2.069, 9.565], [7.332, 5.682, 12.178], [5.58, 6.457, 10.105], [2.299, 2.057, 10.346], [8.562, 2.108, 11.108], [7.491, 9.409, 8.44], [9.236, 10.458, 5.354], [0.541, 7.594, 7.871], [10.46, 7.642, 11.155], [6.641, 9.567, 5.325], [3.904, 3.24, 8.532], [10.012, 4.357, 8.902], [6.708, 9.82, 9.782], [6.643, 8.289, 7.64], [4.134, 7.084, 9.631], [10.333, 10.37, 12.537], [6.909, 1.936, 11.368], [7.672, 0.173, 7.432], [2.649, 7.957, 13.228], [0.144, 10.117, 7.639], [0.609, 8.67, 5.47], [5.844, 3.1, 6.769], [0.024, 8.908, 8.719], [0.727, 7.261, 6.271], [7.322, 1.73, 5.245], [2.449, 6.684, 12.299], [4.272, 3.286, 14.107], [3.117, 6.674, 10.804], [1.306, 0.767, 5.714], [0.179, 10.134, 6.008], [8.139, 4.483, 12.987], [0.671, 2.4, 7.687], [5.532, 10.285, 15.643], [3.73, 6.478, 6.537], [7.495, 7.1, 5.511], [4.622, 0.834, 9.828], [7.357, 3.101, 6.152], [6.286, 2.933, 16.164], [10.206, 1.814, 21.098], [7.43, 7.12, 24.327], [0.944, 3.437, 20.572], [7.658, 0.042, 19.054], [8.578, 1.871, 24.754], [5.177, 4.077, 18.786], [8.904, 3.622, 22.942], [2.455, 0.047, 18.989], [2.208, 1.791, 20.832], [3.328, 5.367, 24.752], [0.93, 3.618, 22.749], [0.891, 8.87, 24.707], [1.137, 7.276, 20.653], [8.932, 8.931, 19.466], [8.58, 8.869, 24.755], [1.125, 0.096, 20.589], [6.179, 3.623, 22.742], [3.719, 8.79, 19.343], [3.601, 1.698, 19.246], [6.468, 6.982, 20.571], [7.431, 3.62, 24.328], [3.334, 8.874, 24.751], [6.138, 8.872, 24.696], [4.77, 8.873, 23.221], [5.217, 8.16, 14.407], [10.022, 8.871, 23.232], [3.333, 1.871, 24.751], [9.929, 3.484, 19.179], [3.65, 3.62, 22.934], [2.074, 4.208, 15.345], [5.216, 5.363, 21.144], [4.975, 8.892, 21.106], [3.654, 7.121, 22.942], [2.286, 8.928, 20.883], [4.77, 1.872, 23.221], [7.433, 0.119, 24.328], [0.889, 1.872, 24.709], [10.021, 1.872, 23.234], [2.183, 3.619, 24.331], [6.298, 0.058, 20.611], [2.649, 6.856, 19.439], [8.903, 7.124, 22.936], [6.133, 5.371, 24.699], [2.183, 7.12, 24.332], [6.18, 7.119, 22.74], [0.932, 7.123, 22.748], [7.514, 1.843, 20.977], [3.653, 0.123, 22.935], [10.236, 8.91, 21.123], [5.59, 5.616, 16.779], [2.188, 0.12, 24.333], [7.526, 8.787, 20.892], [6.31, 3.655, 20.583], [10.358, 7.412, 19.125], [7.693, 5.242, 20.306], [4.965, 1.973, 20.885], [0.886, 5.375, 24.7], [10.161, 0.126, 19.146], [8.576, 5.373, 24.751], [4.767, 5.37, 23.223], [8.824, 1.74, 19.486], [6.137, 1.873, 24.695], [7.304, 2.974, 18.748], [2.416, 3.648, 19.229], [9.372, 5.61, 18.927], [5.327, 7.455, 19.043], [8.906, 0.12, 22.942], [0.932, 0.12, 22.752], [6.181, 0.12, 22.742], [4.545, 1.633, 15.552], [10.017, 5.374, 23.227], [8.558, 9.366, 16.622], [5.308, 9.739, 11.979], [0.851, 6.576, 11.945], [4.947, 0.035, 19.108], [1.854, 2.943, 12.964], [7.595, 9.37, 13.79], [3.063, 0.688, 14.77], [3.803, 8.375, 17.253], [9.707, 1.556, 16.628], [5.886, 1.198, 13.733], [5.412, 4.108, 11.349], [3.965, 1.751, 12.121], [8.206, 4.884, 17.274], [6.122, 8.066, 16.97], [0.142, 5.392, 20.878], [0.825, 9.618, 16.562], [2.838, 9.032, 15.224], [9.865, 10.385, 16.01], [3.025, 5.263, 17.807], [5.584, 2.619, 12.529], [10.253, 3.977, 15.963], [3.817, 2.136, 17.292], [0.424, 5.343, 17.558], [6.498, 4.15, 17.402], [2.934, 5.325, 13.051], [5.928, 9.683, 13.794]]}, "structure_after_r2SCAN": {"cell_angstrom": [10.5, 10.5, 30.0], "elements": "O O O O Si O Si O O O O O Si O O Si Si Si O Si Si O O O Si O Si O O Si O O O Si O O O O O Si Si O O Si O O O O O Si Si O O O O O O Si Si O Si O O O Si Si O O Si O O Si O O Hf Hf O O O O O O O O O Hf Hf O Hf O Hf Hf Hf Hf O O Hf O Hf O O O O O O O O Hf Hf O Hf Hf Hf O O O Hf O O O O O O Hf O Hf O O O O O O Hf Hf O O O Hf O O O O Hf Hf O O O O O O O O O O O O O Nd O O Nd W Nd W Nd O O W O W", "tags": "10110000110111101011100100001110110111110001000101110100000011100101001011211212112221121211122221221211121222221122222121121111121221211112221211111111111111111111111111", "positions_angstrom": [[4.276, 8.702, 9.601], [8.443, 6.073, 7.786], [10.069, 10.497, 14.22], [9.228, 4.868, 14.021], [9.724, 2.888, 8.268], [2.887, 0.908, 7.972], [4.263, 3.494, 6.94], [10.034, 6.24, 5.776], [0.746, 8.674, 10.126], [10.075, 8.754, 12.27], [4.219, 4.968, 6.273], [9.418, 6.684, 10.267], [3.456, 1.786, 9.21], [6.952, 3.579, 13.342], [9.016, 3.475, 11.785], [7.697, 0.242, 5.797], [2.382, 1.656, 11.971], [8.454, 5.959, 6.153], [7.912, 7.229, 18.266], [2.92, 3.878, 13.83], [6.463, 5.332, 10.795], [3.634, 6.554, 8.135], [2.22, 6.694, 5.97], [1.4, 0.364, 12.293], [1.938, 1.7, 6.886], [7.77, 4.581, 5.563], [6.352, 8.117, 6.057], [4.83, 7.526, 5.913], [7.562, 4.788, 9.74], [5.167, 9.886, 10.26], [9.327, 0.815, 11.826], [3.028, 2.708, 6.184], [8.921, 8.899, 8.966], [8.927, 5.526, 9.22], [8.655, 2.882, 7.08], [9.16, 1.995, 9.52], [7.404, 5.693, 12.093], [5.619, 6.506, 10.089], [2.292, 1.982, 10.363], [8.65, 2.071, 11.052], [7.491, 9.409, 8.44], [9.236, 10.458, 5.354], [0.541, 7.594, 7.871], [10.475, 7.609, 11.148], [6.641, 9.567, 5.325], [3.904, 3.24, 8.532], [10.012, 4.357, 8.902], [6.698, 9.798, 9.775], [6.643, 8.289, 7.64], [4.162, 7.079, 9.591], [10.35, 10.334, 12.593], [6.997, 1.961, 11.185], [7.672, 0.173, 7.432], [2.676, 7.735, 13.073], [0.144, 10.117, 7.639], [0.609, 8.67, 5.47], [5.844, 3.1, 6.769], [0.024, 8.908, 8.719], [0.727, 7.261, 6.271], [7.322, 1.73, 5.245], [2.452, 6.492, 12.139], [4.423, 3.202, 14.011], [3.108, 6.564, 10.665], [1.306, 0.767, 5.714], [0.179, 10.134, 6.008], [8.25, 4.487, 12.85], [0.671, 2.4, 7.687], [6.091, 10.259, 15.532], [3.73, 6.478, 6.537], [7.495, 7.1, 5.511], [4.647, 0.835, 9.749], [7.357, 3.101, 6.152], [6.472, 2.871, 15.792], [10.257, 1.782, 20.511], [7.478, 7.129, 23.791], [1.022, 3.443, 20.046], [7.721, 0.104, 18.552], [8.626, 1.88, 24.219], [5.272, 4.148, 18.251], [8.952, 3.631, 22.406], [2.519, 0.038, 18.523], [2.244, 1.776, 20.354], [3.376, 5.376, 24.216], [0.979, 3.627, 22.213], [0.94, 8.879, 24.172], [1.163, 7.303, 20.141], [8.94, 8.926, 18.867], [8.628, 8.878, 24.219], [1.15, 0.093, 20.041], [6.227, 3.632, 22.206], [3.77, 8.771, 18.903], [3.645, 1.69, 18.811], [6.54, 6.966, 20.073], [7.479, 3.629, 23.792], [3.382, 8.883, 24.215], [6.186, 8.881, 24.16], [4.818, 8.882, 22.686], [5.155, 8.169, 14.321], [10.07, 8.88, 22.697], [3.381, 1.88, 24.215], [10.042, 3.507, 18.634], [3.698, 3.629, 22.398], [2.277, 4.281, 15.249], [5.262, 5.362, 20.621], [5.023, 8.902, 20.593], [3.702, 7.13, 22.406], [2.311, 8.942, 20.402], [4.818, 1.881, 22.685], [7.482, 0.128, 23.792], [0.937, 1.881, 24.174], [10.069, 1.88, 22.698], [2.231, 3.628, 23.796], [6.369, 0.082, 20.091], [2.696, 6.852, 19.006], [8.951, 7.133, 22.401], [6.181, 5.38, 24.163], [2.231, 7.129, 23.796], [6.228, 7.128, 22.204], [0.98, 7.132, 22.212], [7.582, 1.87, 20.453], [3.701, 0.132, 22.399], [10.251, 8.99, 20.552], [5.699, 5.623, 16.205], [2.236, 0.129, 23.797], [7.556, 8.805, 20.325], [6.382, 3.676, 20.083], [10.395, 7.45, 18.614], [7.773, 5.237, 19.861], [5.026, 1.981, 20.374], [0.934, 5.384, 24.164], [10.245, 0.125, 18.39], [8.624, 5.382, 24.215], [4.815, 5.379, 22.688], [8.872, 1.792, 18.92], [6.185, 1.882, 24.159], [7.382, 3.046, 18.292], [2.536, 3.646, 18.769], [9.464, 5.632, 18.463], [5.344, 7.383, 18.582], [8.954, 0.129, 22.406], [0.98, 0.128, 22.216], [6.229, 0.129, 22.206], [4.919, 1.465, 15.368], [10.065, 5.383, 22.691], [8.887, 9.189, 16.57], [5.18, 9.719, 11.88], [0.847, 6.445, 11.828], [5.011, 0.021, 18.598], [1.939, 2.764, 13.081], [7.516, 9.156, 13.383], [3.822, 0.234, 14.288], [3.831, 8.248, 16.843], [9.642, 1.718, 16.417], [6.145, 1.167, 13.494], [5.45, 4.113, 11.254], [4.051, 1.762, 12.018], [8.34, 4.891, 16.812], [6.175, 8.004, 16.561], [0.196, 5.402, 20.358], [1.183, 9.918, 16.264], [2.818, 8.874, 14.934], [10.037, 10.469, 16.103], [3.191, 5.316, 17.395], [5.699, 2.604, 12.388], [10.421, 3.947, 15.7], [3.866, 2.064, 16.856], [0.57, 5.423, 17.18], [6.618, 4.21, 16.912], [2.996, 5.12, 12.815], [5.912, 9.654, 13.638]]}, "notes_on_the_results": {"known_limit": "Where our DFT code holds a lanthanide's 4f shell in the core, it uses pslibrary's PAW files with an added f projector. That projector was set by agreement with VASP, so a repeat in VASP isn't wholly independent. "}, "run_times": ["melt and quench of 2 cells with the learned potential PET-MAD, 64 runs (170 atoms): 2,180 to 5,684 s each on 4 vCPUs (AMD EPYC, Intel Xeon).", "r²SCAN relaxation in our DFT code, 128 runs (170 atoms): 143 to 1,262 s each on 16 vCPUs (AMD EPYC, Intel Xeon).", "HSE06 single point in our DFT code, 4 runs (170 atoms): 430 to 771 s each on 16 vCPUs (AMD EPYC, Intel Xeon)."]}